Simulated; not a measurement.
{"formula": "Ba4PtTi2O10", "space_group": "Cmce", "property": "point defect", "of": {"defect": "interstitial O"}, "method": {"name": "r²SCAN supercell at one k-point, searched from several starting structures in PBEsol, corrected for its size, and set against HSE06's band edges", "program": "VASP 6.6.1, with our DFT code for the band edges and the permittivity, and pydefect 0.10.1 for the correction"}, "notes": ["Charges from 0 to −2 were calculated, in a supercell of 102 atoms whose images lie 11.0 Å apart. There, at one mean-value k-point, away from Γ, VASP relaxed nine defect structures with PBEsol, and then, with r²SCAN, the best at each charge that the defect held. A relaxation stops, often at its first step in the second functional, once it is predicted to gain under 4 meV more in the first or 8 meV in the second, and that gain is counted. One that runs out of steps may have up to 50 meV left. The size correction (after Kumagai and Oba) uses a static permittivity of 17 to 35 by axis.", "Each charge's spin was chosen at a k-point that splits degenerate levels, and in PBEsol unless another came close there, so a higher one may be the true one. Only its likeliest places were calculated, so a lower one may have been missed. Only the nearest neighbours are listed, so longer bonds may be left out. In such a compound of Pt and Ti, HSE06's gap may be too wide as well as too narrow, and the levels' depths err with it. The edges' error also passes into the formation energies of charged states, and of those with a shallow or localised carrier.", "The remaining notes are on the crystal's structure and ground state.", "In our tests on compounds of Rh, Ir, Pd, Pt or Au with oxygen or a halogen, the gap in r²SCAN was typically 30 to 50% narrower than HSE06's, which may itself be too wide.", "With spin–orbit coupling a gap in r²SCAN is usually too narrow, so it needn't be nearer the real one than the gap without."], "caution": "The crystal's structure or ground state is in some doubt; see the notes after the results.", "values": {"host_band_gap_eV": 3.71, "stable_charges": [0, -2], "further_charges_may_be_stable": true, "transition_levels": [{"charges": "0/-2", "above_valence_band_eV": 2.15, "below_conduction_band_eV": 1.56}], "formation_energy_with_fermi_level_at_valence_band_top_eV": {"0": 1.65, "-1": 4.01, "-2": 5.95}, "formation_energy_with_fermi_level_in_mid_gap_eV": 1.65, "growth_for_these_energies": {"favours_the_defect": "most", "chemical_potentials_from_elements_at_0_K_eV": {"O": -1.1}, "in_equilibrium_with": ["O₂ gas at 1000 K and 1 bar"]}, "opposite_growth": {"chemical_potentials_from_elements_at_0_K_eV": {"O": -1.61}, "in_equilibrium_with": ["elemental Pt", "solid Ba₂TiO₄ from the Materials Project"], "adds_to_formation_energy_eV": 0.51}, "capture_of_a_carrier": {"charge_before": -2, "captures": "hole", "zero_phonon_line_eV": 1.94, "relaxation_energy_eV": 0.78, "mean_phonon_energy_meV": 32, "huang_rhys_factor": 24.1, "classical_barrier_to_nonradiative_capture_eV": 0.44, "emission_peak_if_radiative_eV": 1.17, "emission_width_at_300_K_eV": 0.5}}, "structure": {"cell": {"a": 5.786, "b": 13.403, "c": 13.134}, "sites": [["Ba", "8f", 0, 0.0306, 0.3593], ["Ba", "8f", 0, 0.2346, 0.1049], ["Pt", "4a", 0, 0, 0], ["Ti", "8f", 0, 0.1368, 0.8444], ["O", "8e", 0.25, 0.3767, 0.25], ["O", "8f", 0, 0.0352, 0.151], ["O", "8f", 0, 0.2302, 0.351], ["O", "16g", 0.2251, 0.1095, 0.9615]], "relaxed_in": "r²SCAN", "starting_structure": "a calculated one from the Materials Project"}, "ground_state": {"method": "r²SCAN", "program": "our DFT code", "energy_above_hull_meV_per_atom": 0, "magnetic_order": "none"}, "notes_on_the_results": {"notes": ["Aligned by the mean electrostatic potential, HSE06's valence-band top lies 0.85 eV below r²SCAN's, and its conduction-band bottom 0.46 eV above r²SCAN's, whose gap is 2.40 eV with the supercell's settings. These values leave out spin–orbit coupling, which narrows the ground state's gap by 0.11 eV. Unless it is said below, a deep level stays put while those edges move, so its depth changes by that edge's shift.", "The level (0/−2) takes more than one electron at once (negative U), and there the charge −1 lies 0.21 eV higher.", "At a charge of −2, it has 4 Ba at 2.47 Å and 5 O at 2.72 to 3.00 Å. At a charge of 0, it has 1 O at 1.47 Å.", "From its element at 0 K, whatever else that would form, it costs 1.10 eV less.", "At a charge of −2 the defect can capture a hole from the valence-band top, which frees 1.94 eV. The atoms then move, by 4.4 amu^½ Å in mass-weighted distance, and give 0.78 eV to phonons, so the emission peaks at 1.17 eV. Of that relaxation, 0.28 eV is the correction for the cell's size, mostly for the ions' polarisation beyond it. The motion and its forces are only those within the cell. By the forces that set off that motion, the phonons' mean energy is 32 meV, and so the Huang–Rhys factor is 24. That makes the band 0.37 eV wide at half its height in the cold, and 0.50 eV at 300 K. The two states' parabolas cross 0.44 eV up, which is the classical barrier to capture without light. Any error in HSE06's gap passes into these energies. This capture is at the level (−1/−2), 1.94 eV above the valence-band top and 1.76 eV below the conduction-band bottom. That isn't among the levels above, since the state at a charge of −1 misses being stable by 0.21 eV where it comes nearest. In that state, with one unpaired electron and 70% of the atoms' spin on one O, it has 4 O at 2.34 to 2.86 Å and 4 Ba at 2.50 to 2.77 Å. Stiff modes rule the phonons' mean energy, so the Huang–Rhys factor is a lower bound. The hole is taken from its band's edge, though by this method it first traps itself in this crystal, by 0.55 eV, which would lower the zero-phonon line by as much. In our tests in GaN, this method's emission peaks were 0.15 to 0.9 eV too low.", "No run was made at a positive charge, since the search stops where PBEsol shows no level of the defect's own for more holes, so such a state isn't ruled out.", "O₂ is taken as no richer than at 1000 K and 1 bar, and all else is at 0 K. With the Fermi level less than 0.73 eV below the conduction-band bottom its energy is below zero, so it would form until it had pushed the Fermi level back.", "The remaining notes are on the crystal's structure and ground state.", "The ground state's band edges weren't searched for again with spin–orbit coupling, so its gap with that may be too wide."], "on_the_method": {"known_error": "This sort of defect wasn't checked systematically, but donors' levels deeper than 0.1 eV were 0.4 eV from measured ones on average, and anion vacancies' 0.6 eV; formation energies were 0.5 eV off for Schottky and Frenkel pairs, nearly all in halides, and a like calculation of neutral oxygen vacancies was 0.8 eV off."}}, "run_times": {"this_property": ["Our DFT code, HSE06 single point with band energies (34 atoms, 24 k-points, bands at 1 k-point): 3.3 min on 32 vCPUs (AMD EPYC).", "Our DFT code, r²SCAN single point with band energies (34 atoms, 75 k-points, bands at 4 k-points): 15 s on 16 vCPUs (AMD EPYC).", "Our DFT code, r²SCAN DFPT Γ-point phonons, permittivity and Born charges with their ground state (34 atoms, 30 k-points, further k-points of its own for the field's response): 3.3 min on 16 vCPUs (AMD EPYC).", "pydefect, finite-size charge corrections, 8 runs: 2 to 3 s each on 4 vCPUs (AMD EPYC), summing to 23 s.", "Its runs, timed or not, include those on the perfect crystal, and any on an element, but not those behind its hull of competing phases."]}}